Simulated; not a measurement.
{"formula": "La4PtO7", "space_group": "C2/m", "property": "phonon spectrum", "method": {"name": "harmonic phonons by finite displacements in r²SCAN", "program": "Our DFT code for the forces and phonopy 4.13 for the interpolation, with our own scripts for the force constants and sums", "known_error": "In our tests of r²SCAN, 11 of 136 crystals with a measured structure had an imaginary mode, and in 7 crystals whose lowest mode was at 20i to 73i cm⁻¹, VASP's lay within 9 cm⁻¹ of it."}, "notes": ["The force constants are from frozen waves at 6 distinct wavevectors, on a superlattice that is at least 8 Å across.", "The LO–TO splitting is from Born charges and ε∞ found by perturbation theory in our DFT code with r²SCAN.", "The optical frequencies at Γ are without the shift of the longitudinal modes.", "The zone's boundary is listed only where a wave doubles the cell.", "The dispersion's lines are in the reciprocal axes of the conventional cell, and run from Γ up to the wave that doubles the primitive cell. A point with * is interpolated, which is least sure for the lowest branches, and can make a real mode imaginary. At ζ = 0 the longitudinal modes have their shift for that direction. On a superlattice under 10 Å across, a low mode with * can be off by half or more, as one was in our test of HfVGe.", "A negative frequency is an imaginary one.", "Wavevectors q are in the reciprocal axes of the conventional cell.", "The values leave out spin–orbit coupling."], "caution": "Some of these results are doubtful; see the notes after them.", "values": {"has_imaginary_modes": true, "most_imaginary_frequency_cm-1": -233, "most_imaginary_at": "q = (1/2, 1/2, 1/2)", "highest_frequency_cm-1": 770, "optical_frequencies_at_gamma_cm-1": [-204, 30, 80, 85, 97, 109, 114, 116, 125, 143, 169, 175, 178, 195, 215, 225, 246, 266, 274, 308, 323, 331, 331, 333, 390, 410, 419, 420, 444, 508, 524, 571, 589], "highest_longitudinal_frequency_at_gamma_cm-1": 673, "frequencies_at_zone_boundary_cm-1": {"q = (1/2, 1/2, 1/2)": [-233, 52, 84, 92, 97, 105, 113, 120, 126, 130, 143, 149, 173, 174, 186, 203, 204, 212, 239, 247, 279, 286, 287, 312, 314, 323, 337, 357, 396, 452, 468, 508, 516, 558, 590, 769], "q = (1/2, 1/2, 0)": [-231, 44, 98, 99, 101, 103, 111, 113, 124, 130, 141, 147, 164, 177, 181, 193, 213, 216, 233, 250, 277, 285, 298, 300, 314, 330, 348, 352, 394, 446, 482, 503, 517, 548, 593, 769], "q = (1, 0, 0)": [-205, 23, 61, 70, 74, 78, 83, 93, 102, 106, 116, 127, 140, 164, 168, 171, 206, 212, 217, 237, 292, 295, 309, 325, 345, 354, 372, 382, 412, 412, 433, 460, 505, 568, 572, 610], "q = (0, 0, 1/2)": [-203, 33, 50, 54, 61, 68, 95, 96, 106, 112, 120, 123, 156, 157, 168, 174, 194, 198, 221, 273, 279, 286, 301, 323, 339, 341, 358, 386, 413, 419, 448, 500, 529, 541, 572, 588], "q = (1, 0, 1/2)": [-202, 23, 61, 65, 72, 73, 75, 84, 108, 112, 117, 117, 127, 140, 177, 187, 208, 212, 230, 277, 282, 293, 303, 309, 348, 356, 360, 377, 408, 412, 437, 493, 496, 570, 572, 615]}, "dispersion_cm-1": {"(ζ, 0, 0)": {"ζ = 0": [-204, 0, 0, 0, 32, 80, 85, 97, 109, 114, 116, 125, 145, 169, 178, 181, 205, 215, 225, 246, 274, 308, 323, 328, 331, 333, 390, 392, 410, 420, 427, 468, 508, 571, 575, 589], "ζ = 1/2*": [-205, 31, 38, 47, 77, 79, 90, 92, 100, 106, 110, 124, 140, 160, 169, 184, 203, 214, 219, 266, 281, 287, 314, 320, 346, 350, 384, 387, 401, 411, 449, 458, 509, 565, 571, 601], "ζ = 2/3*": [-205, 29, 48, 59, 76, 79, 88, 98, 101, 104, 115, 126, 134, 156, 172, 178, 206, 213, 215, 256, 285, 289, 316, 318, 350, 350, 377, 385, 405, 411, 446, 457, 508, 565, 571, 605], "ζ = 1": [-205, 23, 61, 70, 74, 78, 83, 93, 102, 106, 116, 127, 140, 164, 168, 171, 206, 212, 217, 237, 292, 295, 309, 325, 345, 354, 372, 382, 412, 412, 433, 460, 505, 568, 572, 610]}, "(0, ζ, 0)": {"ζ = 0": [-204, 0, 0, 0, 30, 85, 93, 97, 109, 116, 119, 125, 143, 169, 175, 178, 195, 215, 225, 246, 266, 308, 308, 323, 331, 333, 382, 410, 419, 420, 441, 444, 508, 524, 589, 673], "ζ = 1/2*": [-231, 49, 93, 96, 104, 106, 113, 116, 122, 126, 137, 150, 172, 173, 184, 195, 202, 220, 239, 254, 259, 287, 287, 301, 320, 343, 345, 348, 396, 446, 486, 505, 508, 551, 595, 770], "ζ = 1": [-205, 23, 61, 70, 74, 78, 83, 93, 102, 106, 116, 127, 140, 164, 168, 171, 206, 212, 217, 237, 292, 295, 309, 325, 345, 354, 372, 382, 412, 412, 433, 460, 505, 568, 572, 610]}, "(0, 0, ζ)": {"ζ = 0": [-200, 0, 0, 0, 49, 80, 85, 97, 113, 114, 116, 125, 148, 169, 178, 184, 196, 215, 225, 256, 274, 308, 321, 323, 331, 333, 338, 390, 410, 420, 443, 508, 524, 542, 571, 589], "ζ = 1/4*": [-202, 27, 31, 38, 63, 72, 92, 96, 96, 112, 121, 129, 152, 164, 170, 181, 195, 206, 223, 263, 277, 301, 307, 325, 331, 339, 352, 388, 412, 419, 445, 504, 526, 541, 571, 588], "ζ = 1/2": [-203, 33, 50, 54, 61, 68, 95, 96, 106, 112, 120, 123, 156, 157, 168, 174, 194, 198, 221, 273, 279, 286, 301, 323, 339, 341, 358, 386, 413, 419, 448, 500, 529, 541, 572, 588]}}, "density_of_states": {"bin_width_cm-1": 40, "percent_of_modes": [2, 6, 14, 11, 11, 7, 5, 9, 8, 4, 4, 4, 5, 2, 4, 1, 0, 0, 1, 0], "percent_imaginary": 2.8}, "mean_frequency_cm-1": null, "zero_point_energy_meV_per_atom": null, "vibrational_entropy_J_per_K_mol_atoms": null, "isochoric_heat_capacity_J_per_K_mol_atoms": null}, "structure": {"cell": {"a": 13.441, "b": 4.053, "c": 9.372, "beta": 132.99}, "sites": [["La", "4i", 0.2497, 0, 0.8395], ["La", "4i", 0.4159, 0, 0.6142], ["Pt", "2a", 0, 0, 0], ["O", "2b", 0, 0.5, 0], ["O", "4i", 0.0893, 0, 0.891], ["O", "4i", 0.2022, 0, 0.5525], ["O", "4i", 0.3693, 0, 0.3067]], "relaxed_in": "r²SCAN", "starting_structure": "a calculated one, made by putting other elements into a structure from the Materials Project or the Crystallography Open Database and relaxing it with the learned potential PET-OMat"}, "ground_state": {"method": "r²SCAN", "program": "our DFT code", "energy_above_hull_meV_per_atom": 14, "magnetic_order": "none"}, "notes_on_the_results": {"notes": ["There are imaginary modes at 6 of the 6 wavevectors that were calculated. The lowest calculated mode is 233i cm⁻¹ at q = (1/2, 1/2, 1/2). It has 99% of its kinetic energy on O, and moves the atoms mostly along c. O moves furthest. So the crystal would distort at 0 K, unless zero-point motion prevents it. Heat can make such a structure stable, which harmonic phonons can't show.", "The sums over the modes don't count as values, since they need every mode to be real. With every imaginary mode, which is 2.8% of all, taken as a real one of the same size, the sums over the zone give a mean frequency of 266 cm⁻¹, a zero-point energy of 49.5 meV per atom, and at 298 K an entropy of 26.2 and a heat capacity of 21.2 J/(K·mol of atoms).", "The remaining notes are on the crystal's structure and ground state.", "The crystal lies 14 meV per atom above another structure of this formula, one built by analogy in space group P-1.", "In our tests on compounds of Rh, Ir, Pd, Pt or Au with oxygen or a halogen, so narrow a gap in r²SCAN was typically 45 to 65% narrower than HSE06's, which may itself be too wide."]}, "run_times": {"this_property": ["Our DFT code, r²SCAN single point, 107 runs: from 14 s (12 atoms, 360 k-points) to 53 s (24 atoms, 180 k-points) on 16 vCPUs, summing to 63 min.", "Our DFT code, r²SCAN DFPT permittivity and Born charges with their ground state (12 atoms, 144 k-points, 864-point k-mesh for the density and further k-points of its own for the field's response): 2.2 min on 16 vCPUs (AMD EPYC).", "phonopy, phonon spectrum and thermal properties from given force constants (12 atoms): 5 s on 4 vCPUs (AMD EPYC).", "phonopy, phonon density of states from given force constants (12 atoms): 3 s on 4 vCPUs (AMD EPYC).", "phonopy, phonon dispersion from given force constants (12 atoms): 2 s on 4 vCPUs (AMD EPYC).", "Together these used 18 vCPU-hours."]}}